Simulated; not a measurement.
{"formula": "MnTaNbO6", "space_group": "P4_2nm", "property": "band gap", "method": {"name": "HSE06, without phonons or spin–orbit coupling, but for the values that name the coupling", "program": "dft", "known_error": "In our tests on 44 magnetic insulators of 3d metals, HSE06 missed the measured gap, mostly an edge of absorption, by 0.7 eV on average, and was usually too wide."}, "notes": ["Whether the gap is direct is judged in the zone of the magnetic cell, which is twice as large as the crystal's primitive cell and folds its bands.", "Excitations within a partly filled d shell can absorb light far below this gap.", "That is with the moments along c, and is only an estimate, since a magnet's band edges may be other states in the two methods.", "The remaining notes are on the crystal's structure and ground state.", "r²SCAN+U can choose the wrong magnetic order, or give one to a crystal that really has none."], "caution": "The crystal's structure or ground state is in some doubt; see the notes after the results.", "values": {"band_gap_eV": 2.75, "gap_type": "direct", "least_direct_gap_eV": 2.75, "band_gap_with_spin_orbit_eV": 2.73, "sizes_of_the_largest_moments_within_atomic_spheres_μB": {"Mn": 4.2}}, "structure": {"cell": {"a": 4.778, "c": 9.315}, "sites": [["Mn", "2a", 0, 0, 0], ["Ta", "2a", 0, 0, 0.3328], ["Nb", "2a", 0, 0, 0.6676], ["O", "4c", 0.1854, 0.1854, 0.4995], ["O", "4c", 0.2066, 0.2066, 0.1813], ["O", "4c", 0.207, 0.207, 0.8187]], "relaxed_in": "r²SCAN+U (U = 1.7 eV on Mn)", "starting_structure": "a calculated one from the Alexandria database"}, "ground_state": {"method": "r²SCAN+U", "program": "dft", "energy_above_hull_meV_per_atom": 25, "band_gap_eV": 1.9, "band_gap_with_spin_orbit_eV": 1.89, "magnetic_order": "antiferromagnetic"}, "notes_on_the_results": {"notes": ["The gap with spin–orbit coupling is HSE06's, less the 0.02 eV that the coupling takes from the gap in r²SCAN+U on this structure.", "The remaining notes are on the crystal's structure and ground state.", "Another structure of this formula, one from the Materials Project in space group P2_12_12, lies 25 meV per atom below the crystal."]}, "run_times": {"this_property": ["HSE06 single point with band energies (36 atoms, 45 k-points, bands at 9 k-points, spin-polarised): 2.1 min on 32 vCPUs (AMD EPYC)."]}}